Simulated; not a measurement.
{"formula": "La6GaAl", "space_group": "I4/mmm", "property": "plasma frequency and Fermi velocity", "method": {"name": "r²SCAN", "program": "The DFT code and BoltzTraP2 26.3.1", "known_error": "In our tests on 28 metals, its plasma frequencies missed the measured ones by 13% in the median and were mostly too high, most of all in the magnets Fe and FeSn, at 1.7 and 2.6 times the measured."}, "notes": ["BoltzTraP2 interpolated the bands from 1937 irreducible k-points. The sums over the Fermi surface are at 300 K, without spin–orbit coupling. The plasma frequency is Drude's, unscreened. All electrons are taken to have one mean free path λ, which isn't calculated. Correlations that make electrons heavier are left out.", "These are the figures of the magnetic order that is given, and can change much with that order."], "caution": "The crystal's structure or ground state is in some doubt; see the notes after the results.", "structure": {"cell": {"a": 5.527, "c": 17.301}, "sites": [["La", "4e", 0, 0, 0.2509], ["La", "8g", 0, 0.5, 0.1009], ["Ga", "2a", 0, 0, 0], ["Al", "2b", 0, 0, 0.5]], "relaxed_in": "r²SCAN", "starting_structure": "a calculated one from the Alexandria database"}, "values": {"plasma_frequency_eV": 3.03, "rms_fermi_velocity_1e5_m_per_s": 3.51, "resistivity_times_mean_free_path_1e-16_ohm_m2": 21.1, "lowest_plasma_frequency_eV": 1.47, "highest_plasma_frequency_eV": 3.56, "resistivity_times_mean_free_path_along_best_axis_1e-16_ohm_m2": 15.9, "resistivity_times_mean_free_path_along_worst_axis_1e-16_ohm_m2": 60.4}, "ground_state": {"method": "r²SCAN", "program": "dft", "energy_above_hull_meV_per_atom": 56, "magnetic_order": "antiferromagnetic"}, "notes_on_the_results": {"notes": ["The plasma frequency is 3.56 eV in the ab plane and 1.47 along c, with a root mean square of 3.03. On their own k-mesh, these sums have 0.94 states per eV and atom at the Fermi level.", "The resistivity times λ is 15.9 × 10⁻¹⁶ Ω m² in the ab plane and 60.4 along c, with a harmonic mean of 21.1.", "The remaining notes are on the crystal's structure and ground state.", "Only some starts reach its moments, and DFT often gives such a metal moments that the real one lacks, so this one's may not be real."]}, "run_times": {"this_property": ["r²SCAN single point with band energies, 14 runs (16 atoms, 243 k-points, spin-polarised): from 37 s (bands at 26 k-points) to 2.8 min (bands at 646 k-points) on 16 vCPUs (AMD EPYC), summing to 27 min.", "BoltzTraP2, band interpolation and Boltzmann transport, 6 runs (16 atoms, 32 bands): from 3 s (26 irreducible k-points) to 53 s (1,937 irreducible k-points) on 4 vCPUs (Intel Xeon), summing to 80 s.", "Together these used 7.3 vCPU-hours."]}}